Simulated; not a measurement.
{"formula": "LaYIn2", "space_group": "Pmmm", "property": "orbital make-up of the electronic states", "method": {"name": "r²SCAN, with Löwdin's projections of the states", "program": "our DFT code", "known_error": "In our tests on 61 crystals, our DFT code and VASP agreed within 0.05 eV on a centre and 1 point on a share nine times in ten, but another choice of orbitals often changes a share by 10 to 60% of itself, and typically moves a centre by 0.1 eV, or by 0.3 for an early metal's d and 0.7 for a metal's p."}, "notes": ["Our DFT code projects the states on free atoms' orbitals, made orthogonal by Löwdin's method, and our own script averages over energy, so counts and shares are approximate.", "A shell's centre is the mean energy of the middle 80% of its filled states, over all its element's atoms, and its marks are the means around their 10% and 90% points. Its count includes its share of the bonds, so a formally empty shell has one too.", "Energies are from the Fermi level, and states are counted down to −12 eV, or −17 for La 5d, Y 4d, In 5s and In 5p. A shell may have gaps between its marks, so its centre is a mean and needn't be a level. Weight in a distant band can pull a mark far out, and the centre too.", "Densities of states are of both spins, and are converged to about 5%, except beside narrow peaks and in dips. Those at the Fermi level are averaged over about 0.1 eV, so beside a steep edge they take in its tail.", "The rest of the states lies in shells that aren't named, such as most elements' outer s, or in no orbital, as between the atoms. Most metals' empty p shells aren't projected on, so their neighbours' counts and shares take in part of that weight.", "The d shells of La and Y are wide enough to take in part of the neighbours' states, so their weight in the filled states and at the Fermi level can be too high.", "The f shell of La is empty in the free atom, so its count is mixed in from other states, and its weight in the filled states and at the Fermi level depends much on the projection.", "These states are calculated without spin–orbit coupling, which would split In 5p."], "caution": "The crystal's structure or ground state is in some doubt; see the notes after the results.", "values": {"filled_shells": {"La 5d": {"electrons_per_atom": 2.2, "centre_eV": -1.76, "lower_mark_eV": -5.2, "upper_mark_eV": -0.4}, "La 4f": {"electrons_per_atom": 0.1, "centre_eV": -1.05, "lower_mark_eV": -3.1, "upper_mark_eV": -0.2}, "Y 4d": {"electrons_per_atom": 2.0, "centre_eV": -1.95, "lower_mark_eV": -5.5, "upper_mark_eV": -0.4}, "In 5s": {"electrons_per_atom": 1.2, "centre_eV": -5.6, "lower_mark_eV": -7.1, "upper_mark_eV": -3.1}, "In 5p": {"electrons_per_atom": 2.1, "centre_eV": -1.88, "lower_mark_eV": -4.9, "upper_mark_eV": -0.6}}, "states_at_the_fermi_level_per_eV_per_atom": 0.54, "mean_states_per_eV_per_atom_in_ranges_from_the_fermi_level": {"−1.5 to 0 eV": 0.69, "−0.3 to 0 eV": 0.36, "0 to 0.3 eV": 0.89, "0 to 1.5 eV": 0.9}, "shares_at_the_fermi_level_percent": {"Y 4d": 33, "La 5d": 30, "In 5p": 24, "La 4f": 5, "In 5s": 4, "the rest": 4}, "states_at_the_fermi_level_per_eV_per_atom_of_its_element": {"La 5d": 0.66, "La 4f": 0.1, "Y 4d": 0.72, "In 5s": 0.043, "In 5p": 0.26}}, "structure": {"cell": {"a": 3.542, "b": 4.417, "c": 7.306}, "sites": [["La", "1a", 0, 0, 0], ["Y", "1c", 0, 0, 0.5], ["In", "2t", 0.5, 0.5, 0.2766]], "relaxed_in": "r²SCAN", "starting_structure": "a calculated one from the Alexandria database"}, "ground_state": {"method": "r²SCAN", "program": "our DFT code", "energy_above_hull_meV_per_atom": 11, "magnetic_order": "antiferromagnetic", "kind_of_order_is_decided_in_this_method": false}, "notes_on_the_results": {"notes": ["Within 1.5 eV of the Fermi level the density of states, per eV and atom and averaged over about 0.1 eV, is highest (1.59) at the upper end of that range. Within 1.5 eV of the Fermi level it is lowest (0.33) at −0.20 eV.", "The remaining notes are on the crystal's structure and ground state.", "The magnetic order is undecided, since the lowest states are too close to rank with confidence. DFT often gives a metal weak moments that the real one lacks, so this one's may not be real."]}, "run_times": {"this_property": ["Our DFT code, r²SCAN single point with density of states (8 atoms, 200 k-points, 1,368-point k-mesh for the density of states, spin-polarised): 45 s on 16 vCPUs (AMD EPYC)."]}}